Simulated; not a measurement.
{"formula": "Rb2KZnCl5", "space_group": "I4/mcm", "property": "band gap", "method": {"name": "HSE06, without phonons or spin–orbit coupling, but for the values that name the coupling", "program": "dft"}, "notes": ["Coordinates of k are in the reciprocal axes of the conventional cell."], "values": {"band_gap_eV": 5.75, "gap_type": "indirect", "valence_top_at": "zone-boundary point k = (0, 0, 1)", "conduction_bottom_at": "Γ", "least_direct_gap_eV": 5.78, "least_direct_gap_at": "Γ", "band_gap_with_spin_orbit_eV": 5.72}, "structure": {"cell": {"a": 8.577, "c": 14.032}, "sites": [["Rb", "8h", 0.1575, 0.6575, 0], ["K", "4a", 0, 0, 0.25], ["Zn", "4b", 0, 0.5, 0.25], ["Cl", "4c", 0, 0, 0], ["Cl", "16l", 0.149, 0.649, 0.3457]], "relaxed_in": "r²SCAN+rVV10", "starting_structure": "a calculated one from the Alexandria database"}, "ground_state": {"method": "r²SCAN+rVV10", "program": "dft", "energy_above_hull_meV_per_atom": 20, "band_gap_eV": 4.95, "magnetic_order": "none"}, "notes_on_the_results": {"notes": ["The gap with spin–orbit coupling is HSE06's, less the 0.03 eV that the coupling takes from the gap in r²SCAN on this structure."], "on_the_method": {"known_error": "In our tests on ten ionic halides to which it gave 4 to 6 eV, HSE06 was 1.1 to 2.6 eV narrower than the measured band gap."}}, "run_times": {"this_property": ["HSE06 single point with band energies (18 atoms, 16 k-points, bands at 3 k-points): 27 s on 16 vCPUs (Intel Xeon).", "r²SCAN single point, 2 runs (18 atoms): 13 s (16 k-points) and 18 s (75 k-points) on 4 vCPUs (Intel Xeon).", "r²SCAN single point with band energies, 2 runs (18 atoms, 16 k-points): 7 s (bands at 38 k-points) and 9 s (bands at 26 k-points) on 16 vCPUs.", "r²SCAN single point with band energies (18 atoms, 16 k-points, bands at 10 k-points): 23 s on 4 vCPUs (Intel Xeon).", "r²SCAN+SOC single point with band energies (18 atoms, 16 k-points, with a search for the band edges over many further k-points): 21 s on 16 vCPUs (AMD EPYC).", "Together these used 21 vCPU-minutes.", "Of these, the runs added for a study of the band edges with spin–orbit coupling (methods run: r²SCAN, r²SCAN+SOC) used 13 vCPU-minutes.", "A calculation may also rest on runs that weren't added for it."]}}